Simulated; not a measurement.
{"formula": "Na2Sb(SO4)F3", "space_group": "Cmce", "property": "effective masses", "method": {"name": "r²SCAN without spin–orbit coupling or phonons, as the bare bands' conductivity masses, averaged over each edge's carriers at 300 K", "program": "The DFT code and BoltzTraP2 26.3.1", "known_error": "We have no test on bands as narrow as its holes', whose masses depend strongly on the functional, and whose real carriers often hop as small polarons, while in our tests the electrons' masses of 12 semiconductors were 8% off HSE06's."}, "notes": ["A carrier's mass is the harmonic mean over directions.", "The distance to the next band is the least at one k-point, among the states within 0.1 eV of the edge.", "A density-of-states mass gives the effective density of states at 300 K, and can lie under the conductivity mass where a band isn't parabolic.", "Spin–orbit coupling on its heavy atoms can change the masses markedly.", "Coordinates of k are in the reciprocal axes of the conventional cell.", "The remaining notes are on the crystal's structure and ground state.", "The gap in r²SCAN is typically 20 to 30% too narrow, by our tests."], "structure": {"cell": {"a": 15.024, "b": 7.131, "c": 11.086}, "sites": [["Na", "8d", 0.1175, 0, 0], ["Na", "8e", 0.25, 0.2194, 0.25], ["Sb", "8f", 0, 0.1102, 0.3358], ["S", "8d", 0.3166, 0, 0], ["O", "16g", 0.1249, 0.165, 0.4764], ["O", "16g", 0.2398, 0.0346, 0.6065], ["F", "8f", 0, 0.1212, 0.8825], ["F", "16g", 0.0925, 0.1904, 0.2192]], "relaxed_in": "r²SCAN", "starting_structure": "a measured one from the Crystallography Open Database"}, "values": {"electron_mass_mₑ": 2.6, "electron_masses_by_direction_mₑ": {"along c": 1.4, "along b": 2.8, "along a": 10}, "electron_density_of_states_mass_mₑ": 4.3, "effective_density_of_conduction_states_at_300_K_per_cm3": 2.2e+20, "conduction_bottom_at": "near k = (0, 0.34, 0)", "distance_to_the_next_conduction_band_eV": 0.0, "hole_mass_mₑ": 9.2, "hole_masses_by_direction_mₑ": {"along c": 6.4, "along b": 7.9, "along a": 23}, "hole_density_of_states_mass_mₑ": 7.1, "effective_density_of_valence_states_at_300_K_per_cm3": 4.8e+20, "valence_top_at": "zone-boundary point k = (1, 0, 0)", "distance_to_the_next_valence_band_eV": 0.0}, "ground_state": {"method": "r²SCAN", "program": "dft", "energy_above_hull_meV_per_atom": 0, "magnetic_order": "none"}, "run_times": {"this_property": ["r²SCAN single point with band energies, 6 runs (44 atoms, 16 k-points): from 10 s (bands at 5 k-points) to 85 s (bands at 249 k-points) on 16 vCPUs (AMD EPYC), summing to 5.3 min.", "r²SCAN single point with band energies (44 atoms, 16 k-points, bands at 1 k-point): 19 s on 4 vCPUs (AMD EPYC).", "BoltzTraP2, band interpolation and Boltzmann transport (44 atoms, 10 bands, 402 irreducible k-points): 10 s on 4 vCPUs (AMD EPYC).", "Together these used 86 vCPU-minutes."]}}